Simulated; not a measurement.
{"reaction": "Sb(CF3)3 → Sb(CF3)2 + CF3", "what": "Loss of CF3 from tris(trifluoromethyl)antimony as a radical, in the gas", "ligands": {"CF3": "trifluoromethyl"}, "about": "Each species is calculated as one uncharged molecule in vacuum, in its lowest form found, whatever its form in a real solid, liquid or vapour. Molecules are chosen to fill series, and some have never been made.", "series": ["Loss of CF3 from M(CF3)3 as a radical, in the gas", "Loss of X from SbX3 as a radical, in the gas", "Loss of CF3 from Sb(CF3)Z2 as a radical, in the gas"], "method": {"program": "The DFT code, in Gaussian basis sets, with all electrons and scalar relativity (X2C).", "structures": "Shapes, conformers and spins were searched with the learned potential OrbMol-v2. The lowest few of each spin were then relaxed in PBE0-D3(BJ), which also gave the harmonic vibrations. That used x2c-TZVPPall on C and H, and the energies' basis on other atoms.", "energies": "Single points on those structures, each with a search for lower electronic states, in x2c-TZVPPall (quadruple zeta from K on) with added diffuse functions, and with no counterpoise correction. Open shells are unrestricted, and so is a singlet where that lowers it. Each species has the spin that is lowest in ωB97M-V, which is the main method. ωB97M(2) is a double hybrid.", "CCSD(T)": "On restricted Hartree–Fock orbitals, in x2c-TZVPPall, plus MP2's change on going to x2c-QZVPPall with added diffuse functions. Hf to Hg instead have cc-pwCVTZ-PP and cc-pwCVQZ-PP, with core potentials. The valence is correlated, with any shells just under it, and the rest is frozen. It isn't extrapolated to a complete basis.", "thermal_terms": "An ideal gas at 1 bar, of rigid rotors with PBE0-D3(BJ)'s unscaled harmonic vibrations. The entropy of modes under about 100 cm⁻¹ is damped by Grimme's formula. Only one conformer counts, so entropies and free energies of floppy molecules are rough. All the methods share these terms, and the spin–orbit shift.", "charges_and_bond_orders": "Intrinsic charges and spin populations come from the DFT code's own form of intrinsic atomic orbitals, and bond orders are Wiberg–Mayer indices in similar orbitals.", "spin_orbit_coupling": "Its shift is that of self-consistent two-component PBE0, in a triple-zeta basis with spin–orbit core potentials on heavy atoms. A light degenerate radical has its first-order lowering instead, and a free F, Cl or Br atom has its hydride's shift plus that lowering (an atom's from the DFT code's built-in PBE atom)."}, "check_against_measurements": "On 36 measured main-group bond enthalpies (nearly all to H, halogens or alkyls, and none of them to Ga or In), ωB97M-V is off by a mean of 10 kJ/mol (3.1%), and passes the marks that were set beforehand. Its changes between like molecules are 18% off, and 40 of the 40 clear ones have the right sign. The other methods' mean errors are PBE0-D3(BJ) 4.7% on 39, r²SCAN-D4 5.4% on 39, ωB97M(2) 3.3%, CCSD(T) 3.3% on 38. Cases that the two ωB97M functionals were probably fitted to don't count for those.", "check_of_the_search": "Of 139 random reactions that were searched again, with 2.5 times the effort and other random starts, 0 of 263 species and 2 of 32 saddles came out over 4 kJ/mol lower. The largest fall in a barrier was 41 kJ/mol (13%). The reaction enthalpies moved by a mean of 0.1 kJ/mol (0.04%). That leaves out 1 whose repeat hadn't ended.", "products_less_reactants": {"enthalpy_at_298_K_kJ_per_mol": {"ωB97M-V": 229.5, "PBE0-D3(BJ)": 213.4, "r²SCAN-D4": 210.4, "ωB97M(2)": 230.9, "CCSD(T)": 226.0}, "agreement": "The 5 values agree on its sign. They span 21 kJ/mol, or 9% of ωB97M-V's.", "its_parts_kJ_per_mol": {"ωB97M-V electronic energy": 235.8, "spin–orbit shift": -0.9, "PBE0-D3(BJ) zero-point energy": -5.2, "heating to 298 K": -0.2}, "PBE0-D3(BJ)_entropy_at_298_K_J_per_mol_K": 193, "ωB97M-V_Gibbs_energy_at_1_bar_kJ_per_mol": {"298 K": 172, "500 K": 131, "700 K": 91}, "D3(BJ)_dispersion's_part_of_PBE0's_value_kJ_per_mol": 9.9}, "the_broken_bond_in_PBE0-D3(BJ)": {"ligand": "CF3", "distances_Å": {"Sb–C": 2.224}, "bond_order": 0.84, "relaxed_force_constant_N_per_m": 182, "ligand's_intrinsic_charge_e": -0.21, "ligand's_Bader_charge_e": -0.39, "electronic_energy_to_part_the_unrelaxed_fragments_kJ_per_mol": 234, "their_relaxation_afterwards_kJ_per_mol": {"the rest": -2, "the ligand": -13}}, "ceilings_on_the_rate": {"method": "A rough ceiling, as no path was searched: the equilibrium constant, times the rate at which the two products would rejoin if every collision of hard spheres 5 Å across did so, and at most kT/h. A barrier to rejoining, a change of spin or the need to line up makes the real rate lower, perhaps by powers of ten. It's the forward rate alone, in the high-pressure limit, so a small molecule at a reactor's pressure can be far slower, and a surface far faster. The rates aren't checked against measurements, and an error of 10 kJ/mol changes one 8-fold at 300 °C. The methods share their entropies, whose error can be tenfold too, and isn't in the spread.", "200 °C": {"log10_of_the_rate_per_s": {"ωB97M-V": -5.3, "PBE0-D3(BJ)": -3.6, "r²SCAN-D4": -3.2, "ωB97M(2)": -5.5, "CCSD(T)": -5.0}, "spread_across_methods_in_powers_of_ten": 2.3, "in_ωB97M-V": {"set_by": "the products' parting", "ΔH_kJ_per_mol": 227, "log10_of_the_prefactor_of_exp(−ΔH/RT)_per_s": 19.7}}, "300 °C": {"log10_of_the_rate_per_s": {"ωB97M-V": -0.9, "PBE0-D3(BJ)": 0.5, "r²SCAN-D4": 0.8, "ωB97M(2)": -1.1, "CCSD(T)": -0.6}, "spread_across_methods_in_powers_of_ten": 1.9, "in_ωB97M-V": {"set_by": "the products' parting", "ΔH_kJ_per_mol": 225, "log10_of_the_prefactor_of_exp(−ΔH/RT)_per_s": 19.6}}, "400 °C": {"log10_of_the_rate_per_s": {"ωB97M-V": 2.2, "PBE0-D3(BJ)": 3.4, "r²SCAN-D4": 3.7, "ωB97M(2)": 2.1, "CCSD(T)": 2.4}, "spread_across_methods_in_powers_of_ten": 1.6, "in_ωB97M-V": {"set_by": "the products' parting", "ΔH_kJ_per_mol": 224, "log10_of_the_prefactor_of_exp(−ΔH/RT)_per_s": 19.5}}}, "species": [{"species": "Sb(CF3)3", "name": "tris(trifluoromethyl)antimony", "formula": "C3F9Sb", "spin": "singlet", "starts_relaxed": {"by the learned potential": 16, "by DFT, until clearly higher": 3}, "in_PBE0-D3(BJ)": {"bonds_to_the_centre": [{"ligand": "CF3", "count": 3, "distances_Å": {"Sb–C": 2.224}, "bond_order": 0.84, "relaxed_force_constant_N_per_m": 182, "ligand's_intrinsic_charge_e": -0.21}], "angles_degrees": {"C–Sb–C": [93]}, "centre's_charge_e": {"intrinsic": 0.65, "Bader": 1.18}, "dipole_moment_D": 2.24, "highest_filled_level_eV": -8.63, "orbital_gap_eV": 6.79, "zero_point_energy_kJ_per_mol": 108.4, "entropy_at_298_K_J_per_mol_K": 491, "strongest_harmonic_infrared_bands_[cm⁻¹,km/mol]": [[735, 31], [1110, 713], [1150, 709], [1172, 297], [1216, 539]], "atoms_Å": "Sb 0.000 0.000 0.000; F -2.685 1.108 -0.530; C -2.207 -0.111 -0.246; F -2.625 -0.944 -1.195; F -2.761 -0.503 0.910; F -0.370 -2.919 0.258; C 0.296 -2.124 -0.590; F 1.597 -2.430 -0.494; F -0.098 -2.423 -1.824; F 0.254 2.086 -2.069; C 0.317 0.748 -2.071; F 1.542 0.401 -2.487; F -0.559 0.305 -2.968"}}, {"species": "Sb(CF3)2", "name": "bis(trifluoromethyl)antimony", "formula": "C2F6Sb", "spin": "doublet", "⟨S²⟩_in_ωB97M-V": 0.754, "starts_relaxed": {"by the learned potential": 16, "by DFT, until clearly higher": 3}, "in_PBE0-D3(BJ)": {"bonds_to_the_centre": [{"ligand": "CF3", "count": 2, "distances_Å": {"Sb–C": 2.224}, "bond_order": 0.86, "relaxed_force_constant_N_per_m": 181, "ligand's_intrinsic_charge_e": -0.23}], "angles_degrees": {"C–Sb–C": [92]}, "centre's_charge_e": {"intrinsic": 0.47, "Bader": 0.84}, "centre's_intrinsic_spin_population": 1.01, "dipole_moment_D": 2.47, "highest_filled_level_eV": -7.26, "orbital_gap_eV": 3.3, "zero_point_energy_kJ_per_mol": 70.9, "entropy_at_298_K_J_per_mol_K": 419, "strongest_harmonic_infrared_bands_[cm⁻¹,km/mol]": [[732, 18], [1110, 515], [1124, 179], [1158, 444], [1174, 450]], "atoms_Å": "Sb 0.000 0.000 0.000; F -2.454 -1.627 0.586; C -2.082 -0.347 0.700; F -2.926 0.381 -0.050; F -2.270 0.013 1.974; F 0.308 -2.394 1.794; C 0.834 -1.168 1.698; F 2.158 -1.313 1.525; F 0.652 -0.560 2.875"}}, {"species": "CF3", "name": "trifluoromethyl radical", "formula": "CF3", "smiles": "F[C](F)F", "spin": "doublet", "⟨S²⟩_in_ωB97M-V": 0.752}], "run_times": ["search over shapes, conformers and spins, with the learned potential OrbMol-v2, 3 runs (4 to 13 atoms): 13 to 55 s each on 4 vCPUs (AMD EPYC, Intel Xeon).", "PBE0-D3(BJ) relaxations and vibrations, in the DFT code (13 atoms): 626 s on 8 vCPUs (AMD EPYC).", "single points in four functionals, with PBE0's charges and bond orders, in the DFT code (13 atoms): 135 s on 8 vCPUs (AMD EPYC).", "PBE0-D3(BJ) relaxations and vibrations, in the DFT code, 2 runs (4 to 9 atoms): 25 to 979 s each on 4 vCPUs (AMD EPYC).", "single points in four functionals, with PBE0's charges and bond orders, in the DFT code, 2 runs (4 to 9 atoms): 10 to 103 s each on 4 vCPUs (AMD EPYC).", "PBE0 single points without and with spin–orbit coupling, in the DFT code (13 atoms): 19 s on 8 vCPUs (AMD EPYC).", "CCSD(T) in a triple-zeta basis, and MP2 in a quadruple-zeta one, in the DFT code (13 atoms): 27 s on one H200.", "PBE0 single points without and with spin–orbit coupling, in the DFT code, 2 runs (4 to 9 atoms): 5 to 62 s each on 4 vCPUs (AMD EPYC).", "CCSD(T) in a triple-zeta basis, and MP2 in a quadruple-zeta one, in the DFT code, in which at least one calculation stopped for want of memory (9 atoms): 128 s on 16 vCPUs (AMD EPYC).", "CCSD(T) in a triple-zeta basis, and MP2 in a quadruple-zeta one, in the DFT code (9 atoms): 438 s on 32 vCPUs (AMD EPYC).", "CCSD(T) in a triple-zeta basis, and MP2 in a quadruple-zeta one, in the DFT code (4 atoms): 17 s on 4 vCPUs (AMD EPYC).", "PBE0-D3(BJ) single points of the two unrelaxed fragments, in the DFT code (9 atoms): 11 s on 4 vCPUs (AMD EPYC)."]}